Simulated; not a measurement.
{"formula": "CsK2In3Br6", "space_group": "C2/m", "property": "band gap", "method": {"name": "HSE06, without phonons or spin–orbit coupling, but for the values that name the coupling", "program": "dft", "known_error": "In our tests on 31 oxides and halides of Zn, Cd, Ga, In, Ge, Sn or Sb, HSE06's gap was nearly always narrower than the measured one, by 0.55 eV on average."}, "notes": ["HSE06's band edges were sought on its k-mesh, at points where the ground state's bands lie at or near their edges, and where its own levels pointed to a narrower gap. So a place that symmetry doesn't fix is usually taken from those bands, and is only rough.", "Coordinates of k are in the reciprocal axes of the conventional cell."], "caution": "The crystal's structure or ground state is in some doubt; see the notes after the results.", "structure": {"cell": {"a": 18.51, "b": 5.239, "c": 8.485, "beta": 78.61}, "sites": [["Cs", "2a", 0, 0, 0], ["K", "4i", 0.345, 0, 0.572], ["In", "2c", 0, 0, 0.5], ["In", "4i", 0.3348, 0, 0.0901], ["Br", "4i", 0.1676, 0, 0.6693], ["Br", "4i", 0.174, 0, 0.1742], ["Br", "4i", 0.498, 0, 0.7238]], "relaxed_in": "r²SCAN+rVV10", "starting_structure": "a calculated one from the Alexandria database"}, "values": {"band_gap_eV": 3.11, "gap_type": "indirect", "valence_top_at": "zone-boundary point k = (0.5, 0.5, 0.5)", "conduction_bottom_at": "near k = (1, 0.3, 0)", "least_direct_gap_eV": 3.4, "least_direct_gap_at": "near k = (1, 0.33, 0)", "band_gap_with_spin_orbit_eV": 3.08}, "ground_state": {"method": "r²SCAN+rVV10", "program": "dft", "energy_above_hull_meV_per_atom": 54, "band_gap_eV": 2.63, "magnetic_order": "none"}, "notes_on_the_results": {"notes": ["The gap with spin–orbit coupling is HSE06's, less the 0.03 eV that the coupling takes from the gap in r²SCAN on this structure.", "The remaining notes are on the crystal's structure and ground state.", "The crystal's relaxation moved far from the starting structure."]}, "run_times": {"this_property": ["HSE06 single point with band energies (12 atoms, 30 k-points, bands at 7 k-points): 26 s on 16 vCPUs (Intel Xeon).", "r²SCAN single point (12 atoms, 24 k-points): 13 s on 4 vCPUs (Intel Xeon).", "r²SCAN single point (12 atoms, 120 k-points): 10 s on 16 vCPUs (Intel Xeon).", "r²SCAN single point with band energies (12 atoms, 24 k-points, bands at 64 k-points): 13 s on 16 vCPUs (Intel Xeon).", "r²SCAN single point with band energies (12 atoms, 24 k-points, bands at 32 k-points): 27 s on 4 vCPUs (Intel Xeon).", "r²SCAN+SOC single point with band energies (12 atoms, 24 k-points, with a search for the band edges over many further k-points): 18 s on 16 vCPUs (Intel Xeon).", "Together these used 21 vCPU-minutes.", "Of these, the runs added for a study of the band edges with spin–orbit coupling (methods run: r²SCAN, r²SCAN+SOC) used 14 vCPU-minutes.", "A calculation may also rest on runs that weren't added for it."]}}